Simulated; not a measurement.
{"formula": "Ni2RhS4", "space_group": "Imma", "property": "magnetic ground state among collinear orders", "method": {"name": "r²SCAN", "program": "dft", "known_error": "On metals of V to Ni other than oxides and halides in our tests, it told rightly whether a magnet has a net moment or is an antiferromagnet in 82 of 96, made strong magnets' net moments 14% too large on average, and gave moments to 13 of 22 that have no magnetic order. Its competing phases and elements may have used any of our builds. Put on one zero, their energies agreed within 0.13 meV per atom in nine of ten, but about one magnetic run in fifty ended in another state."}, "notes": ["The moments are spins alone, and a site's is that within a sphere whose radius is about 0.4 of its atom's shortest bond.", "A label such as Ni1 counts that element's sites, in the structure's order.", "The polarisation is averaged over about 0.1 eV.", "Moments that are too large can reverse the polarisation's sign, as they do in iron.", "In our tests r²SCAN made most magnetic metals' net moments too large, a few by over half. A weak moment can be several times too large, and even a large one may not be real.", "Without a U, r²SCAN can turn an insulating sulfide or selenide with moments into a metal, as r²SCAN did GaV₄S₈ in our tests, though most such metals had no gap in HSE06 either."], "caution": "Some of these results are doubtful; see the notes after them.", "structure": {"cell": {"a": 6.721, "b": 6.784, "c": 9.537}, "sites": [["Ni", "4c", 0.25, 0.25, 0.25], ["Ni", "4e", 0, 0.25, 0.6252], ["Rh", "4a", 0, 0, 0], ["S", "8h", 0, 0.0159, 0.2471], ["S", "8i", 0.2404, 0.25, 0.0108]], "relaxed_in": "r²SCAN", "starting_structure": "a calculated one from the Materials Project"}, "values": {"magnetic_order": "ferrimagnetic", "kind_of_order_is_decided_in_this_method": false, "net_moment_μB_per_formula_unit": 0.27, "magnetisation_T": 0.029, "site_moments_μB": {"Ni1": -0.35, "Ni2": 0.41, "Rh": 0.05, "S2": 0.03}, "spin_polarisation_at_fermi_level_percent": 4, "list_of_orders": [{"order": "the ground state's order (spins opposed in all of the Ni1–Ni2 pairs at 3.96 Å)", "energy_meV_per_magnetic_atom": 0}, {"order": "no moments", "energy_meV_per_magnetic_atom": 0.5}]}, "ground_state": {"method": "r²SCAN", "program": "dft", "energy_above_hull_meV_per_atom": 0}, "notes_on_the_results": {"notes": ["Another order lies about as low in the rougher runs, and the net moment is small, so the kind of order isn't decided.", "By their coarse meshes of k-points, the list's energies can be several meV off.", "Spins are parallel out to 3.36 Å, and opposed in all of the Ni1–Ni2 pairs at 3.96 Å and in none of the Ni2–Ni2 pairs at 4.12 Å. DFT often gives a metal weak moments that the real one lacks, so this one's may not be real.", "This is the lowest state found from 13 collinear starts. The list's distances and energies, per Ni, are from rougher runs with fewer k-points, on the structure relaxed from parallel spins. Some spins of a parallel start turned over by themselves, so there is no relaxed parallel state to compare with."]}}